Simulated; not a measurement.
{"formula": "Ag2CdSnTe4", "space_group": "I-42m", "property": "surface energy and band edges", "of": {"face": "(1 1 0)", "terminations": ["CdSnTe2, with Ag2Te2 at 2.27 Å beneath it as cut", "Ag2Te2, with CdSnTe2 at 2.27 Å beneath it as cut"]}, "method": {"name": "r²SCAN+rVV10 on a slab, with HSE06 for the band edges that are marked so", "program": "dft", "known_error": "In our tests on ten faces, ionisation energies were on average 0.4 eV off in HSE06 and 0.8 in r²SCAN, and up to 1.1 and 1.7 too low (MgO), and seven faces' affinities 0.3 and 0.4 eV off on average, and up to 0.9 and 1.2; the surface energy is untested."}, "notes": ["The band edges given are the crystal's own.", "The surface stress is rough: in our test on one face of a metal, it went from 0.8 to 1.9 N/m with the mesh and the thickness.", "The cut breaks 3.4 Ag–Te (2.76 Å), 1.7 Cd–Te (2.85 Å) and 1.7 Sn–Te (2.78 Å) bonds per nm², for the two new faces together.", "The slab's two sides differ, so its energy and stress are their means, and any pair of numbers is in the order of the terminations.", "The slab is bare and stoichiometric. A learned potential (PET-OMat) chose its cut and starting positions, from which r²SCAN+rVV10 relaxed it, with its middle held. A reconstruction may have been missed.", "The remaining notes are on the crystal's structure and ground state.", "r²SCAN+rVV10 puts Cu's and Ag's filled d levels too high, so such a compound's gap is typically 0.6 to 1.1 eV too narrow, and can close.", "With spin–orbit coupling a gap in r²SCAN+rVV10 is usually too narrow, so it needn't be nearer the real one than the gap without."], "caution": "Some of these results are doubtful; see the notes after them.", "structure": {"cell": {"a": 6.414, "c": 12.947}, "sites": [["Ag", "4d", 0, 0.5, 0.25], ["Cd", "2a", 0, 0, 0], ["Sn", "2b", 0, 0, 0.5], ["Te", "8i", 0.2458, 0.2458, 0.3713]], "relaxed_in": "r²SCAN+rVV10", "starting_structure": "a calculated one, made by putting other elements into a structure from the Materials Project or the Crystallography Open Database and relaxing it with the learned potential PET-OMat", "slab": {"atoms": 40, "thickness_A": 22.7, "surface_cell": {"a": 7.9, "b": 7.9, "gamma": 110.0}}}, "values": {"mean_surface_energy_J_per_m2": 0.47, "ionisation_energy_eV": [5.16, 5.51], "electron_affinity_eV": [5.0, 5.36], "ionisation_energy_hse06_eV": [5.25, 5.8], "electron_affinity_hse06_eV": [4.66, 5.21], "work_function_eV": [5.19, 5.55], "mean_tensile_surface_stress_averaged_over_directions_N_per_m": 0.6, "outer_atoms_move_out_from_slab_middle_A": [{"Te": 0.2, "Cd": -0.64, "Sn": 0.11}, {"Te": {"least": -0.05, "greatest": 0.33}, "Ag": -0.66}]}, "ground_state": {"method": "r²SCAN+rVV10", "program": "dft", "energy_above_hull_meV_per_atom": 26, "magnetic_order": "none"}, "notes_on_the_results": {"notes": ["The slab has no gap, because its faces have states of their own or charge passes between them. Moments or a larger reconstruction could open a gap and lower the energy.", "HSE06 was run on a mesh that is coarse for a slab with no gap, so its band edges are less sure.", "The values leave out spin–orbit coupling, which takes the crystal's gap from 0.15 to 0.00 eV, and can move both band edges. If it inverts the bands, the real face may have states that cross the gap.", "Another cut of this face, which the learned potential puts about as low or lower, wasn't calculated to the end or failed a check."]}, "run_times": {"this_property": ["The learned potential PET-OMat, first guess at the structure, which DFT may not use (8 atoms): 13 s on 4 vCPUs (Intel Xeon).", "The learned potential PET-OMat, screening and relaxations of candidate slabs, 3 runs (at most 128 atoms): from 27 s (1 face) to 3.2 min (13 faces) on 16 vCPUs, summing to 4.8 min.", "r²SCAN+rVV10 relaxation in a fixed cell (16 atoms, 16 k-points, cell with vacuum, 5 steps): 1.7 min on 4 vCPUs (Intel Xeon).", "r²SCAN+rVV10 relaxation in a fixed cell, 6 runs (cell with vacuum): from 45 s (24 atoms, 16 k-points, 6 steps) to 3.0 min (48 atoms, 8 k-points, 8 steps) on 16 vCPUs (AMD EPYC), summing to 10 min.", "r²SCAN+rVV10 single point, 5 runs: from 20 s (8 atoms, 128 k-points) to 53 s (16 atoms, 60 k-points) on 4 vCPUs, summing to 2.6 min.", "r²SCAN+rVV10 single point, 9 runs: from 21 s (24 atoms, 9 k-points, cell with vacuum) to 2.4 min (40 atoms, 49 k-points, cell with vacuum) on 16 vCPUs (AMD EPYC), summing to 10 min.", "r²SCAN+rVV10 single point with band energies (24 atoms, 25 k-points, bands at 16 k-points, cell with vacuum): 50 s on 16 vCPUs (AMD EPYC).", "r²SCAN+rVV10 single point with band energies (8 atoms, 75 k-points, bands at 1 k-point): 12 s on 4 vCPUs (AMD EPYC).", "HSE06 single point with band energies, 2 runs (8 atoms, 75 k-points): 36 s (bands at 3 k-points) and 47 s (bands at 1 k-point) on 16 vCPUs (AMD EPYC).", "HSE06 single point, 3 runs: from 58 s (8 atoms, 75 k-points) to 21 min (24 atoms, 9 k-points, cell with vacuum) on 16 vCPUs (AMD EPYC), summing to 26 min.", "Together these used 15 vCPU-hours.", "These runs were for 4 cuts of its faces together."]}}